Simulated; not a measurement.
{"formula": "ZnAl4S7", "space_group": "Pmn2_1", "property": "electronic permittivity and Born charges", "method": {"name": "HSE06 perturbation theory, with the ions held, on the structure from r²SCAN+rVV10", "program": "dft", "known_error": "In our tests of HSE06 on 19 crystals without moments, the electronic permittivity was typically 2% from the measured one, and at worst 35% too low."}, "notes": ["Those differ slightly, which adds to the error of any difference between the runs, and can by itself fail a check.", "The indices and the reflectance, at normal incidence, hold well below the gap and above the vibrations, and the polarisability is by Clausius and Mossotti's relation. A single permittivity is a mean over directions, and the single index and the reflectance follow from the mean electronic permittivity. The principal indices are listed lowest first, and the birefringence is their spread.", "Tensors have x along a and y in the plane of a and b, and a Born tensor is that of the atom at its site's listed position, with a row for each direction of the field. An element's sites are numbered in the structure's order.", "The structure's stability wasn't tested in HSE06.", "The remaining notes are on the crystal's structure and ground state.", "The gap in r²SCAN+rVV10 is typically 20 to 30% too narrow, by our tests."], "caution": "Some of these results are doubtful; see the notes after them.", "structure": {"cell": {"a": 14.886, "b": 6.386, "c": 6.079}, "sites": [["Zn", "2a", 0, 0.2528, 0], ["Al", "4b", 0.1247, 0.3486, 0.4617], ["Al", "4b", 0.2431, 0.8255, 0.4611], ["S", "2a", 0, 0.166, 0.3577], ["S", "4b", 0.1219, 0.6708, 0.3404], ["S", "4b", 0.1299, 0.3292, 0.8344], ["S", "4b", 0.2473, 0.1646, 0.3388]], "relaxed_in": "r²SCAN+rVV10", "starting_structure": "a calculated one from the Materials Project"}, "values": {"electronic_permittivity": 4.01, "refractive_index": 2.0, "principal_refractive_indices": [1.956, 2.016, 2.035], "birefringence": 0.08, "reflectance_below_the_gap": 0.112, "electronic_polarisability_Å3_per_formula_unit": 34.6, "electronic_permittivity_tensor": [[4.07, 0, 0], [0, 3.82, 0], [0, 0, 4.14]], "born_charges_e": [{"site": "Zn", "mean": 1.69, "tensor": [[2.37, 0, 0], [0, 0.61, -0.04], [0, -0.3, 2.1]]}, {"site": "Al1", "mean": 2.53, "tensor": [[2.41, 0.56, 0.03], [-0.4, 2.46, -0.22], [0.1, 0.27, 2.71]]}, {"site": "Al2", "mean": 2.58, "tensor": [[2.39, -0.37, 0.26], [0.41, 2.67, 0.18], [-0.12, -0.14, 2.68]]}, {"site": "S1", "mean": -1.59, "tensor": [[-2.22, 0, 0], [0, -0.83, -0.07], [0, -0.22, -1.72]]}, {"site": "S2", "mean": -1.64, "tensor": [[-1.53, -0.66, -0.17], [-0.63, -2.23, 0.06], [-0.15, 0.06, -1.17]]}, {"site": "S3", "mean": -1.75, "tensor": [[-2.13, 0.23, 0], [0.27, -0.84, 0.32], [-0.05, 0.29, -2.27]]}, {"site": "S4", "mean": -1.77, "tensor": [[-1.22, 0.46, 0.35], [0.44, -1.95, 0.27], [0.39, 0.16, -2.13]]}]}, "ground_state": {"method": "r²SCAN+rVV10", "program": "dft", "energy_above_hull_meV_per_atom": 102, "magnetic_order": "none"}, "notes_on_the_results": {"notes": ["The field's k-mesh was a little too coarse. So HSE06's response is corrected by two thirds of the change that r²SCAN shows from that mesh to a converged one, since HSE06's electronic permittivity changed by about that share in our tests. Uncorrected, the mean electronic permittivity is 3.97."]}, "run_times": {"this_property": ["HSE06 single point (24 atoms, 9 k-points): 23 s on 16 vCPUs (Intel Xeon).", "HSE06 DFPT permittivity and Born charges with their ground state (24 atoms, 9 k-points): 9.8 min on 32 vCPUs (Intel Xeon).", "r²SCAN DFPT permittivity and Born charges with their ground state (24 atoms, 9 k-points): 93 s on 16 vCPUs (Intel Xeon).", "r²SCAN DFPT permittivity and Born charges with their ground state (24 atoms, 18 k-points, further k-points of its own for the field's response): 22 s on 16 vCPUs (AMD EPYC).", "Together these used 5.9 vCPU-hours."]}}